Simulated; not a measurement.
{"formula": "C8H3ClN4S4", "space_group": "P2_1/c", "property": "electric field gradients and quadrupole couplings", "method": {"name": "r²SCAN+rVV10", "program": "dft", "known_error": "In our tests on 74 crystals, 83 quadrupole couplings of various elements lay typically 10% from the measured ones, and within 25% four times in five, though small ones can be far off."}, "notes": ["The gradients are for atoms at rest. Vzz is the tensor's principal value of largest size. A coupling is the size of eQVzz/h, for the isotope's tabulated quadrupole moment Q (Stone, IAEA, INDC(NDS)-0833, 2021). A site's number counts its element's sites in the structure's order.", "Our tests had no ²H, and no ¹⁴N in a molecule. Where water or a CH₃, NH₃ or NH₄ group turns, a measured coupling is an average, and can be far smaller."], "caution": "Some of these results are doubtful; see the notes after them.", "values": {"sites": {"C1": {"Vzz_1e21_V_per_m2": 2.01, "asymmetry": 0.13}, "C2": {"Vzz_1e21_V_per_m2": 2.23, "asymmetry": 0.12}, "C3": {"Vzz_1e21_V_per_m2": -2.44, "asymmetry": 0.18}, "C4": {"Vzz_1e21_V_per_m2": -2.51, "asymmetry": 0.13}, "C5": {"Vzz_1e21_V_per_m2": -1.68, "asymmetry": 0.81}, "C6": {"Vzz_1e21_V_per_m2": -2.94, "asymmetry": 0.45}, "C7": {"Vzz_1e21_V_per_m2": 2.16, "asymmetry": 0.49}, "C8": {"Vzz_1e21_V_per_m2": -1.97, "asymmetry": 0.34}, "H1": {"Vzz_1e21_V_per_m2": 2.75, "asymmetry": 0.09, "isotope": "2H", "quadrupole_coupling_size_MHz": 0.19, "highest_NQR_line_MHz": 0.147}, "H2": {"Vzz_1e21_V_per_m2": 2.72, "asymmetry": 0.08, "isotope": "2H", "quadrupole_coupling_size_MHz": 0.188, "highest_NQR_line_MHz": 0.145}, "H3": {"Vzz_1e21_V_per_m2": 2.57, "asymmetry": 0.07, "isotope": "2H", "quadrupole_coupling_size_MHz": 0.178, "highest_NQR_line_MHz": 0.137}, "N1": {"Vzz_1e21_V_per_m2": -9.79, "asymmetry": 0.15, "isotope": "14N", "quadrupole_coupling_size_MHz": 4.84, "highest_NQR_line_MHz": 3.81}, "N2": {"Vzz_1e21_V_per_m2": -10.3, "asymmetry": 0.05, "isotope": "14N", "quadrupole_coupling_size_MHz": 5.08, "highest_NQR_line_MHz": 3.87}, "N3": {"Vzz_1e21_V_per_m2": -9.59, "asymmetry": 0.2, "isotope": "14N", "quadrupole_coupling_size_MHz": 4.74, "highest_NQR_line_MHz": 3.8}, "N4": {"Vzz_1e21_V_per_m2": -10.0, "asymmetry": 0.12, "isotope": "14N", "quadrupole_coupling_size_MHz": 4.96, "highest_NQR_line_MHz": 3.87}, "S1": {"Vzz_1e21_V_per_m2": 19.4, "asymmetry": 0.88, "isotope": "33S", "quadrupole_coupling_size_MHz": 32.5, "highest_NQR_line_MHz": 18.2}, "S2": {"Vzz_1e21_V_per_m2": 19.5, "asymmetry": 0.86, "isotope": "33S", "quadrupole_coupling_size_MHz": 32.7, "highest_NQR_line_MHz": 18.2}, "S3": {"Vzz_1e21_V_per_m2": -20.0, "asymmetry": 0.97, "isotope": "33S", "quadrupole_coupling_size_MHz": 33.5, "highest_NQR_line_MHz": 19.2}, "S4": {"Vzz_1e21_V_per_m2": 18.7, "asymmetry": 0.75, "isotope": "33S", "quadrupole_coupling_size_MHz": 31.4, "highest_NQR_line_MHz": 17.1}, "Cl": {"Vzz_1e21_V_per_m2": 35.8, "asymmetry": 0.2, "Vzz_axis": "towards a neighbouring C", "isotope": "35Cl", "quadrupole_coupling_size_MHz": 70.7, "highest_NQR_line_MHz": 35.6}}}, "structure": {"cell": {"a": 7.314, "b": 22.441, "c": 7.008, "beta": 107.06}, "sites": [["C", "4e", 0.0247, 0.1228, 0.2373], ["C", "4e", 0.0972, 0.587, 0.4009], ["C", "4e", 0.2405, 0.2086, 0.4122], ["C", "4e", 0.2665, 0.1654, 0.5501], ["C", "4e", 0.3049, -0.0012, 0.0872], ["C", "4e", 0.326, 0.5458, 0.7225], ["C", "4e", 0.3943, 0.0564, 0.1311], ["C", "4e", 0.4511, 0.658, 0.2869], ["H", "4e", 0.3111, 0.2516, 0.4349], ["H", "4e", 0.3606, 0.1683, 0.7015], ["H", "4e", 0.4121, 0.542, 0.8774], ["N", "4e", 0.3589, 0.0962, -0.0166], ["N", "4e", 0.4111, 0.6186, 0.1389], ["N", "4e", 0.4388, 0.15, 0.0264], ["N", "4e", 0.4909, 0.5654, 0.1807], ["S", "4e", 0.0822, 0.1947, 0.18], ["S", "4e", 0.1399, 0.0999, 0.4812], ["S", "4e", 0.1546, 0.5146, 0.3466], ["S", "4e", 0.2043, 0.6103, 0.6468], ["Cl", "4e", 0.3537, 0.7275, 0.2293]], "relaxed_in": "r²SCAN+rVV10", "starting_structure": "a measured one from the Crystallography Open Database"}, "ground_state": {"method": "r²SCAN+rVV10", "program": "dft", "energy_above_hull_meV_per_atom": 458, "magnetic_order": "none"}, "notes_on_the_results": {"notes": ["By Löwdin's projections, Cl's p orbital along the axis of Vzz holds 1.25 electrons, and the two across it 1.92 each on average. These counts move charge from anions to cations, so they compare only between sites with like neighbours, and to about 0.03 electron. In our tests such counts followed large changes of a gradient, but not always those of about 10%.", "Where the asymmetry is near 1, Vzz's sign and axis say little.", "The remaining notes are on the crystal's structure and ground state.", "Its volume ends 8% smaller and its cell's c ends 7% shorter than in the measured structure from which it began. The calculation leaves out thermal and zero-point expansion.", "In r²SCAN+rVV10, a gap as narrow as this crystal's is often half the real one, or less."]}, "run_times": {"this_property": ["r²SCAN+rVV10 single point with electric field gradients (80 atoms, 40 k-points): 70 s on 16 vCPUs (Intel Xeon).", "r²SCAN+rVV10 single point (80 atoms, 40 k-points): 1.9 min on 16 vCPUs (Intel Xeon).", "Together these used 50 vCPU-minutes."]}}